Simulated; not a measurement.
{"material": "amorphous Hf₇₄Zr₂₁Ti₅ oxide", "family": "amorphous high-κ oxides", "design": {"base": "Hf", "second": "Zr", "second_percent": 21, "third": "Ti", "third_percent": 5, "fourth": null, "fourth_percent": 0, "nitrogen": 0}, "nominal_atomic_percent": {"Hf": 24.67, "O": 66.67, "Ti": 1.67, "Zr": 7.0}, "method": "One cell of this glass, which learned potentials quenched from the melt and DFT then relaxed. One cell's values scatter about the glass's. Springs kept the hot anions from pairing. So fast a quench leaves more disorder than a real glass has, and the composition may really crystallise or unmix. VASP then calculated the cells in r²SCAN+rVV10 at one k-point, without spin. A cell counts as relaxed if no force is over 0.15 eV/Å. A learned potential proposes how the ions follow a strain or a field, and directions in which it slides are pinned. That can leave one cell's modulus a fifth too high. The moduli are Voigt's averages, an upper bound. Neighbours are counted within 1.32 times the cation's usual distance to its three nearest anions, and their means are over the cations. The mean bond length averages each kind of bond's median. The formation energy is from the elements' crystals and molecules, whose runs had their own cutoff and k-meshes, with no correction. The electrons' responses are plain r²SCAN's. The spectrum is of independent electrons on a finer mesh, with the empty bands raised by HSE06's shift. Tauc's line is fitted where α is 30,000 to 200,000 per cm, and no gap is given where it ends well below the cells' lowest transitions. The index is at 633 nm, from ε∞ in a finite field, with that spectrum's dispersion.", "check_against_measurements": {"summary": "Against measurements on dense films and bulk glasses of oxides and oxynitrides, this method's mean error, and its root-mean-square error in a change, were: density 1% low and 5% (45 cases); Young's modulus 18% low and 21% (29 cases); index 1% high and 3% (34 cases); dielectric constant κ 3% low and 37% (76 cases); Tauc gap 13% low and 23% (31 cases, and 1 with no value). Over amorphous materials of all sorts, they were 1% high and 2% for 50 bond lengths, and 1% high and 13% for 53 coordination numbers. No formation energy or thermal conductivity was compared.", "properties": {"density": {"bar": "met", "least_change_taken_as_resolved": "12%"}, "Young's modulus": {"bar": "missed, with an error in a change of 21% (23% among films), against a bar of 11% and 64% for predicting no change", "least_change_taken_as_resolved": "26%"}, "refractive index": {"bar": "missed, with an error in a change of 4.1% among films, against a bar of 3.5% and 19% for predicting no change", "least_change_taken_as_resolved": "7%"}, "dielectric constant κ": {"bar": "missed, with an error in a change of 37% (45% among films), against a bar of 15% and 90% for predicting no change", "least_change_taken_as_resolved": "57%"}, "Tauc gap": {"bar": "missed, with an error in a change of 23%, against a bar of 9% and 39% for predicting no change", "least_change_taken_as_resolved": "26%"}, "mean bond length": {"bar": "missed, with an error in a change of 2.7% among films, against a bar of 2% and 22% for predicting no change", "least_change_taken_as_resolved": "4%"}, "mean coordination number": {"bar": "missed, with an error in a change of 13% (15% among films), against a bar of 10% and 69% for predicting no change", "least_change_taken_as_resolved": "17%"}}}, "atoms_in_the_cell": {"Hf": 24, "O": 66, "Ti": 2, "Zr": 7}, "density_g_per_cm3": 8.526, "youngs_modulus_gpa": 139.8, "mean_coordination": 6.455, "mean_bond_length_angstrom": 2.1, "formation_energy_ev_per_atom": -3.699, "bulk_modulus_gpa": 155.035, "shear_modulus_gpa": 51.789, "failures": [], "structure_from_the_learned_potential": {"cubic_cell_side_angstrom": 10.603, "positions_angstrom": {"Hf": [[0.877, 1.243, 9.109], [2.964, 1.895, 6.633], [10.533, 4.111, 10.562], [8.195, 9.576, 5.096], [8.351, 10.085, 10.255], [1.836, 3.391, 3.281], [0.739, 0.649, 1.833], [4.989, 10.03, 5.05], [8.93, 6.967, 9.775], [3.175, 8.149, 7.031], [3.332, 3.109, 10.6], [6.863, 2.788, 9.869], [2.096, 8.723, 3.484], [10.598, 9.013, 7.922], [7.642, 6.068, 5.181], [4.62, 0.126, 1.77], [4.792, 0.344, 8.87], [2.539, 6.121, 1.538], [0.204, 0.901, 5.187], [4.909, 2.813, 3.484], [7.777, 0.906, 2.475], [9.542, 4.07, 7.407], [9.794, 7.324, 2.357], [0.886, 6.103, 5.636]], "O": [[3.498, 4.289, 3.987], [8.862, 8.335, 0.695], [7.863, 3.987, 5.628], [8.747, 5.582, 3.463], [0.961, 10.446, 0.009], [1.066, 7.771, 6.758], [6.257, 7.051, 3.971], [8.39, 8.366, 3.351], [3.932, 4.814, 1.021], [2.495, 9.991, 1.929], [4.96, 1.852, 10.472], [0.508, 7.404, 3.977], [3.154, 6.878, 3.234], [0.164, 2.204, 3.142], [8.66, 3.581, 0.364], [3.543, 7.312, 0.273], [9.784, 0.116, 8.902], [8.123, 2.967, 2.768], [9.54, 5.76, 6.186], [1.147, 4.649, 1.689], [4.621, 8.899, 8.33], [1.176, 4.687, 7.132], [2.916, 9.241, 5.189], [9.449, 0.16, 1.536], [6.702, 10.227, 3.83], [1.173, 0.978, 7.052], [0.56, 4.572, 4.291], [9.921, 9.88, 6.12], [2.043, 2.026, 4.859], [1.979, 4.498, 9.677], [2.008, 9.439, 8.46], [6.633, 9.873, 1.349], [9.348, 5.874, 0.987], [8.603, 8.542, 8.526], [4.741, 8.946, 2.866], [4.168, 0.356, 6.787], [6.698, 10.082, 6.35], [6.644, 10.061, 9.128], [4.194, 0.739, 3.734], [0.68, 10.214, 3.643], [5.999, 4.54, 3.276], [0.249, 7.802, 9.532], [6.343, 4.49, 0.226], [10.368, 2.865, 8.862], [9.806, 5.327, 9.046], [2.902, 1.818, 8.805], [5.945, 1.74, 2.172], [10.02, 2.651, 5.956], [6.762, 6.816, 9.115], [5.914, 1.974, 8.164], [3.528, 6.564, 8.391], [1.145, 2.313, 0.376], [7.841, 7.787, 6.14], [6.422, 6.833, 1.327], [5.539, 2.345, 5.295], [5.864, 5.485, 6.105], [1.131, 7.742, 1.507], [3.21, 2.374, 2.015], [4.982, 8.09, 5.979], [8.864, 0.849, 4.309], [3.804, 3.704, 6.846], [3.87, 10.142, 10.523], [2.961, 6.317, 5.881], [7.676, 3.749, 8.199], [7.71, 1.284, 0.191], [4.495, 4.323, 9.148]], "Ti": [[6.471, 8.269, 2.463], [2.852, 4.913, 8.038]], "Zr": [[5.104, 6.046, 10.129], [9.34, 3.535, 4.24], [6.047, 3.502, 6.806], [4.561, 6.037, 4.589], [2.182, 8.871, 10.456], [7.54, 4.764, 1.803], [6.528, 8.462, 7.714]]}}, "structure_relaxed_by_dft": {"cubic_cell_side_angstrom": 10.576, "positions_angstrom": {"Hf": [[0.88, 1.232, 9.081], [2.956, 1.898, 6.618], [10.509, 4.106, 10.527], [8.174, 9.555, 5.077], [8.324, 10.051, 10.241], [1.829, 3.37, 3.261], [0.736, 0.643, 1.821], [4.975, 10.013, 5.035], [8.901, 6.937, 9.758], [3.157, 8.139, 7.014], [3.319, 3.099, 10.56], [6.844, 2.779, 9.854], [2.115, 8.72, 3.456], [10.556, 8.986, 7.892], [7.616, 6.053, 5.153], [4.587, 0.182, 1.725], [4.779, 0.327, 8.836], [2.535, 6.109, 1.562], [0.208, 0.892, 5.169], [4.894, 2.809, 3.496], [7.755, 0.91, 2.461], [9.525, 4.049, 7.389], [9.773, 7.304, 2.364], [0.884, 6.086, 5.613]], "O": [[3.48, 4.282, 3.97], [8.846, 8.306, 0.698], [7.831, 3.971, 5.616], [8.729, 5.582, 3.44], [0.963, 10.411, 0.006], [1.055, 7.741, 6.743], [6.231, 7.05, 3.957], [8.376, 8.346, 3.352], [3.917, 4.8, 1.019], [2.496, 9.999, 1.919], [4.941, 1.81, 10.472], [0.525, 7.382, 3.969], [3.158, 6.873, 3.253], [0.165, 2.189, 3.134], [8.626, 3.579, 0.348], [3.535, 7.295, 0.298], [9.761, 0.111, 8.89], [8.118, 2.96, 2.753], [9.514, 5.726, 6.14], [1.149, 4.636, 1.673], [4.612, 8.863, 8.311], [1.163, 4.649, 7.104], [2.899, 9.224, 5.177], [9.419, 0.151, 1.524], [6.68, 10.188, 3.807], [1.167, 0.986, 7.03], [0.568, 4.559, 4.262], [9.903, 9.848, 6.097], [2.044, 2.014, 4.836], [1.965, 4.483, 9.642], [1.99, 9.432, 8.417], [6.618, 9.858, 1.335], [9.344, 5.85, 0.974], [8.588, 8.51, 8.504], [4.704, 8.944, 2.841], [4.14, 0.341, 6.768], [6.677, 10.053, 6.334], [6.63, 10.028, 9.098], [4.193, 0.75, 3.723], [0.665, 10.175, 3.618], [6.007, 4.538, 3.313], [0.269, 7.772, 9.512], [6.303, 4.465, 0.24], [10.34, 2.851, 8.841], [9.796, 5.32, 9.005], [2.904, 1.82, 8.782], [5.936, 1.762, 2.172], [10.001, 2.64, 5.936], [6.762, 6.781, 9.095], [5.891, 1.966, 8.157], [3.509, 6.562, 8.395], [1.151, 2.305, 0.375], [7.831, 7.766, 6.12], [6.395, 6.822, 1.315], [5.507, 2.332, 5.311], [5.856, 5.494, 6.116], [1.142, 7.733, 1.515], [3.216, 2.351, 2.001], [4.959, 8.066, 5.955], [8.835, 0.855, 4.3], [3.792, 3.706, 6.822], [3.853, 10.103, 10.477], [2.95, 6.275, 5.908], [7.659, 3.738, 8.191], [7.694, 1.281, 0.2], [4.482, 4.305, 9.118]], "Ti": [[6.42, 8.267, 2.457], [2.839, 4.914, 7.997]], "Zr": [[5.083, 6.041, 10.113], [9.319, 3.528, 4.236], [6.035, 3.504, 6.812], [4.545, 6.026, 4.601], [2.159, 8.822, 10.406], [7.527, 4.749, 1.793], [6.522, 8.427, 7.689]]}}, "run_times": ["melt and quench on the learned potential PET-MAD-S 1.6 (with VASP's single points, to correct its pressure), 6 runs (99 to 102 atoms): 6,811 to 9,753 s each on 4 vCPUs (AMD EPYC).", "r²SCAN+rVV10 relaxation in VASP, 6 runs (99 to 102 atoms): 404 to 7,920 s each on 16 vCPUs (AMD EPYC, Intel Xeon).", "r²SCAN response to a field in VASP, 4 runs (99 to 102 atoms): 904 to 2,538 s each on 16 vCPUs (AMD EPYC, Intel Xeon).", "r²SCAN+rVV10 force constants in VASP, 4 runs (99 to 102 atoms): 666 to 2,631 s each on 16 vCPUs (AMD EPYC).", "r²SCAN+rVV10 elastic constants in VASP, 6 runs (99 to 102 atoms): 1,065 to 1,536 s each on 16 vCPUs (AMD EPYC, Intel Xeon).", "HSE06 levels in VASP, 4 runs (99 to 102 atoms): 243 to 354 s each on 16 vCPUs (AMD EPYC, Intel Xeon).", "r²SCAN optical spectrum in VASP, 4 runs (99 to 102 atoms): 1,089 to 1,231 s each on 16 vCPUs (AMD EPYC)."]}